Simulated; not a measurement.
{"material": "amorphous SiO₂/largely crystalline HfO₂ with an oxide layer of 75% Ta and 25% Be", "family": "dipole layers between amorphous silica and largely crystalline hafnia", "design": {"dopant": "Ta", "codopant": "Be", "share": 25}, "added_cations_1e14_per_cm2": {"Be": 1.81, "Ta": 5.44}, "method": "Learned potentials made this structure. NEP89 quenched the two films, and PET-MAD relaxed them, and then, with every mass set to 25 u, melted the middle of the stack at 5000 K, held it at 3200 K for 4.5 ps, cooled it to 1400 K in 9 ps and then to 100 K, and relaxed it. r²SCAN at 500 eV (PAW, Γ point, dipole correction) then relaxed it for up to 12 steps, towards 0.12 eV/Å. Atoms tagged 0 stayed where the potentials put them, and those tagged 2 moved as one body. The undoped stacks' and crystalline oxides' values were calculated beforehand in the DFT code, with the same PAW files. A threshold shift is the vacuum step of a blank, which is the same stack with a layer of HfO₂, less this stack's.", "check_against_measurements": "This method missed its check: for six elements, differences between mean shifts were 0.32 V off, where 0.25 was allowed and predicting no change gives 0.44. That supports a large change's direction, and not its size. The other quantities are unchecked. No measured shift was compared for Be.", "limits": "There is no silicon channel, gate metal or fixed charge, and the layer was put at the interface by hand. The potentials have no explicit long-range electrostatics. PET-MAD's energies favour large dipoles more than r²SCAN's do, so it probably exaggerates differences between layers. The slab's free faces can set its gap. The melt's height is fixed by an assumed volume for each oxide, which the added thickness mostly repeats.", "note": "This is one small glass. Its step scatters from glass to glass by 0.6 to 1.2 V, depending on the layer, so only the mean of many is a prediction. A state's shares are as the DFT code divides it among the atoms, and another division would give other shares.", "zero_of_the_shifts": "The blank only adds HfO₂ to HfO₂, which should shift nothing, yet its vacuum step lies 0.26 ± 0.05 V from that of the stack with no layer, for an unknown cause. So the zero of these shifts is unsure by about that much, and those from the blank were mostly more negative than the measured ones. This layer's mean shift is negative from the blank and positive from the stack with no layer, so the calculation doesn't show which way it moves a threshold.", "threshold_shift_of_all_cells_V": {"mean": -0.051, "standard_error": 0.069, "cells": 128, "mean_from_the_stack_with_no_layer": 0.214}, "r2SCAN": {"vacuum_step_hafnia_less_silica_eV": -2.146, "slab_gap_eV": 3.415, "highest_filled_state_shares": {"O": 0.94, "Si": 0.05, "Hf": 0.0, "Ta": 0.0, "Be": 0.01}, "lowest_empty_state_shares": {"O": 0.38, "Si": 0.0, "Hf": 0.41, "Ta": 0.2, "Be": 0.0}, "threshold_shift_V": 0.524, "largest_force_left_eV_per_angstrom": 0.099, "dopants": {"Be": {"effective_coordination_number": 3.44, "oxygen_bond_angstrom": 1.586, "share_of_its_oxygens_on_Si": 0.43, "share_of_its_oxygens_on_Hf": 0.29}, "Ta": {"effective_coordination_number": 4.42, "oxygen_bond_angstrom": 1.903, "share_of_its_oxygens_on_Si": 0.28, "share_of_its_oxygens_on_Hf": 0.56}}, "Si_O_Si_bridges": 41, "oxygens_on_one_Si": 14, "O_O_bonds": 0}, "structure_from_the_learned_potentials": {"cell_angstrom": [10.5, 10.5, 29.0], "elements": "O Si O Si O O O Si Si Si Si O O O O O O O Si O O O O O O O O Si Si O O O Si Si Si Si O O O O O Si O Si Si O O Si O O O Si Si Si O O Si O O O O O O O O O O Si Si O O Si O O O O Hf O Hf O Hf O O O O O O O Hf O O O O Hf O Hf Hf Hf Hf Hf O O O O O O O O Hf Hf O O O O O O O O Hf Hf O O Hf O Hf O O Hf O Hf O Hf O O Hf O Hf O Hf Hf O Hf O O O O O O Ta O O O O O O Ta Ta O Be Be O O Ta Ta O Ta O O O", "tags": "1110001101110111100011001101110100101100111100011110000000010000010000011221121111111212211212212211222212111121112221121222222221121121221211221111111111111111111111111", "positions_angstrom": [[1.596, 4.15, 16.13], [1.604, 0.898, 11.944], [0.258, 6.599, 15.691], [8.991, 2.382, 6.29], [5.299, 9.043, 7.189], [9.316, 6.219, 5.204], [10.129, 2.951, 10.44], [8.955, 1.688, 14.215], [4.609, 7.704, 7.772], [0.98, 3.577, 10.962], [2.591, 0.207, 14.712], [1.913, 9.315, 9.152], [9.418, 9.768, 7.551], [8.854, 1.963, 12.682], [7.095, 5.377, 9.671], [2.048, 3.966, 9.744], [4.457, 5.014, 9.486], [3.86, 3.095, 8.077], [1.38, 1.75, 6.649], [6.755, 5.609, 5.196], [1.45, 2.503, 12.172], [4.206, 7.782, 9.345], [10.026, 8.776, 5.203], [5.055, 3.831, 5.937], [5.788, 4.382, 11.628], [6.223, 2.885, 9.403], [8.08, 2.36, 7.644], [2.705, 8.107, 9.918], [0.38, 6.338, 10.809], [8.993, 0.802, 17.805], [10.437, 7.407, 7.401], [9.069, 0.096, 14.694], [5.292, 5.45, 5.87], [2.692, 6.386, 6.221], [2.405, 0.38, 9.087], [8.342, 5.941, 8.83], [3.006, 8.475, 11.488], [9.71, 5.875, 9.757], [0.071, 2.704, 6.562], [8.96, 0.892, 5.585], [0.789, 5.047, 11.682], [7.134, 3.724, 15.691], [4.942, 7.372, 15.583], [9.918, 9.068, 11.437], [9.948, 10.167, 6.053], [8.339, 5.241, 7.389], [8.464, 3.611, 5.371], [7.328, 1.703, 8.947], [8.169, 1.325, 10.211], [6.532, 3.469, 17.173], [2.556, 0.238, 13.092], [4.161, 2.634, 6.555], [5.199, 0.071, 7.704], [8.218, 5.172, 5.77], [0.951, 0.298, 6.05], [2.693, 2.35, 5.883], [10.4, 7.28, 5.771], [2.547, 5.174, 7.314], [3.906, 0.121, 8.682], [9.975, 8.976, 9.843], [8.208, 7.57, 8.67], [5.4, 6.366, 7.237], [3.919, 6.022, 5.187], [6.625, 0.3, 8.411], [1.715, 1.569, 8.212], [2.436, 0.88, 10.591], [4.995, 1.237, 6.578], [9.597, 8.398, 8.401], [3.162, 4.442, 8.642], [3.12, 7.67, 7.115], [1.366, 6.71, 5.369], [5.88, 4.354, 9.956], [6.074, 6.165, 20.106], [1.832, 9.751, 23.809], [1.833, 6.253, 23.813], [1.217, 1.627, 17.682], [4.826, 0.925, 19.47], [1.831, 2.751, 23.81], [7.301, 8.718, 13.634], [1.72, 4.248, 19.137], [5.177, 9.416, 16.444], [6.894, 8.913, 17.485], [5.422, 3.306, 19.969], [6.415, 6.118, 17.62], [5.907, 4.309, 14.69], [4.237, 4.504, 21.8], [10.332, 5.32, 17.659], [9.487, 4.509, 21.799], [2.983, 8.002, 23.385], [8.267, 9.308, 19.8], [1.555, 8.112, 18.914], [9.491, 8.001, 21.8], [4.494, 8.011, 18.174], [2.98, 1.002, 23.382], [6.758, 1.004, 21.996], [0.268, 8.468, 15.121], [0.397, 9.751, 22.28], [5.648, 6.253, 22.284], [3.24, 8.218, 19.834], [10.144, 8.164, 19.394], [9.484, 1.008, 21.797], [1.512, 4.504, 21.995], [9.524, 9.755, 23.748], [9.522, 2.756, 23.75], [3.783, 9.638, 14.932], [9.525, 6.253, 23.755], [5.398, 8.836, 13.007], [6.644, 9.931, 15.215], [8.389, 9.962, 16.533], [10.239, 4.543, 19.503], [6.762, 4.504, 21.994], [1.235, 10.266, 15.456], [0.042, 2.512, 20.146], [4.668, 0.424, 17.571], [4.234, 1.003, 21.8], [7.084, 6.253, 23.813], [4.274, 9.754, 23.757], [2.992, 10.244, 19.734], [8.949, 6.46, 16.699], [8.229, 1.004, 23.381], [8.648, 8.025, 15.082], [4.274, 6.251, 23.753], [8.234, 8.002, 23.384], [1.517, 8.002, 21.994], [2.98, 4.501, 23.384], [7.081, 2.755, 23.811], [6.764, 8.002, 21.996], [5.644, 2.754, 22.283], [7.083, 9.752, 23.81], [8.621, 0.765, 19.739], [0.145, 6.333, 20.249], [5.645, 9.752, 22.285], [9.891, 8.677, 17.149], [5.475, 9.485, 20.136], [0.394, 2.754, 22.281], [8.553, 7.033, 18.684], [8.232, 4.504, 23.383], [1.508, 1.002, 21.993], [1.537, 1.14, 19.547], [0.396, 6.254, 22.284], [6.802, 1.242, 19.407], [6.776, 7.953, 19.278], [4.239, 8.009, 21.803], [4.271, 2.753, 23.752], [7.014, 6.67, 13.189], [7.693, 2.346, 15.057], [1.895, 8.062, 14.038], [2.599, 6.32, 16.864], [6.482, 4.501, 18.821], [4.357, 4.683, 18.127], [10.295, 2.349, 14.909], [3.177, 2.302, 19.79], [0.334, 10.352, 11.901], [8.208, 4.921, 15.728], [3.239, 6.205, 20.113], [4.384, 6.427, 17.093], [3.615, 8.229, 13.227], [4.105, 6.357, 13.116], [1.162, 5.602, 16.619], [9.06, 2.098, 11.153], [0.214, 10.082, 20.117], [2.88, 1.726, 15.207], [3.429, 4.366, 19.779], [5.719, 5.414, 13.178], [8.235, 4.144, 19.223], [1.294, 2.408, 15.999], [8.491, 9.194, 12.17], [1.684, 6.849, 9.933], [10.483, 7.563, 11.845]]}, "structure_after_r2SCAN": {"cell_angstrom": [10.5, 10.5, 29.0], "elements": "O Si O Si O O O Si Si Si Si O O O O O O O Si O O O O O O O O Si Si O O O Si Si Si Si O O O O O Si O Si Si O O Si O O O Si Si Si O O Si O O O O O O O O O O Si Si O O Si O O O O Hf O Hf O Hf O O O O O O O Hf O O O O Hf O Hf Hf Hf Hf Hf O O O O O O O O Hf Hf O O O O O O O O Hf Hf O O Hf O Hf O O Hf O Hf O Hf O O Hf O Hf O Hf Hf O Hf O O O O O O Ta O O O O O O Ta Ta O Be Be O O Ta Ta O Ta O O O", "tags": "1110001101110111100011001101110100101100111100011110000000010000010000011221121111111212211212212211222212111121112221121222222221121121221211221111111111111111111111111", "positions_angstrom": [[1.772, 4.516, 15.885], [1.657, 0.974, 11.907], [0.398, 7.006, 15.66], [8.991, 2.382, 6.29], [5.299, 9.043, 7.189], [9.316, 6.219, 5.204], [10.127, 2.988, 10.398], [9.201, 1.831, 14.183], [4.609, 7.704, 7.772], [0.967, 3.624, 10.934], [2.813, 0.495, 14.636], [1.922, 9.336, 9.22], [9.418, 9.768, 7.551], [8.953, 2.031, 12.66], [7.098, 5.378, 9.663], [2.039, 3.995, 9.731], [4.46, 5.01, 9.481], [3.86, 3.095, 8.077], [1.38, 1.75, 6.649], [6.755, 5.609, 5.196], [1.454, 2.568, 12.138], [4.22, 7.786, 9.347], [10.026, 8.776, 5.203], [5.055, 3.831, 5.937], [5.81, 4.426, 11.62], [6.232, 2.884, 9.405], [8.08, 2.36, 7.644], [2.738, 8.123, 9.955], [0.398, 6.37, 10.8], [9.203, 1.234, 17.736], [10.437, 7.407, 7.401], [9.423, 0.248, 14.696], [5.292, 5.45, 5.87], [2.692, 6.386, 6.221], [2.416, 0.396, 9.09], [8.342, 5.941, 8.83], [3.076, 8.482, 11.521], [9.722, 5.905, 9.755], [0.071, 2.704, 6.562], [8.96, 0.892, 5.585], [0.776, 5.076, 11.68], [7.378, 3.854, 15.658], [5.173, 7.701, 15.471], [9.986, 9.106, 11.433], [9.948, 10.167, 6.053], [8.339, 5.241, 7.389], [8.464, 3.611, 5.371], [7.333, 1.699, 8.945], [8.183, 1.326, 10.212], [6.771, 3.695, 17.149], [2.662, 0.395, 13.037], [4.161, 2.634, 6.555], [5.199, 0.071, 7.704], [8.218, 5.172, 5.77], [0.951, 0.298, 6.05], [2.693, 2.35, 5.883], [10.4, 7.28, 5.771], [2.547, 5.174, 7.314], [3.906, 0.121, 8.682], [9.966, 8.992, 9.842], [8.208, 7.57, 8.67], [5.4, 6.366, 7.237], [3.919, 6.022, 5.187], [6.625, 0.3, 8.411], [1.715, 1.569, 8.212], [2.489, 0.963, 10.564], [4.995, 1.237, 6.578], [9.597, 8.398, 8.401], [3.162, 4.442, 8.642], [3.12, 7.67, 7.115], [1.366, 6.71, 5.369], [5.884, 4.355, 9.95], [6.323, 6.527, 19.972], [2.058, 10.127, 23.697], [2.059, 6.63, 23.702], [1.48, 2.064, 17.553], [5.04, 1.314, 19.36], [2.056, 3.127, 23.698], [7.353, 8.78, 13.636], [1.967, 4.648, 19.014], [5.366, 9.759, 16.356], [7.068, 9.302, 17.446], [5.645, 3.651, 19.883], [6.673, 6.382, 17.422], [6.137, 4.358, 14.647], [4.463, 4.88, 21.688], [10.533, 5.606, 17.527], [9.713, 4.885, 21.687], [3.209, 8.378, 23.273], [8.514, 9.7, 19.701], [1.809, 8.492, 18.768], [9.716, 8.377, 21.688], [4.7, 8.343, 18.053], [3.205, 1.378, 23.27], [6.984, 1.38, 21.884], [0.378, 8.901, 15.107], [0.623, 10.128, 22.168], [5.874, 6.629, 22.172], [3.482, 8.601, 19.715], [10.395, 8.55, 19.213], [9.71, 1.384, 21.685], [1.738, 4.88, 21.883], [9.749, 10.132, 23.636], [9.747, 3.132, 23.638], [3.995, 9.923, 14.86], [9.751, 6.629, 23.644], [5.492, 8.97, 12.939], [6.849, 10.198, 15.111], [8.545, 10.358, 16.523], [10.482, 4.924, 19.372], [6.988, 4.881, 21.882], [1.496, 10.612, 15.466], [0.282, 2.886, 20.035], [4.895, 0.792, 17.464], [4.459, 1.379, 21.688], [7.31, 6.629, 23.701], [4.5, 10.13, 23.646], [3.215, 10.621, 19.615], [9.054, 6.672, 16.569], [8.455, 1.38, 23.27], [8.705, 8.219, 15.138], [4.5, 6.627, 23.641], [8.459, 8.378, 23.272], [1.743, 8.379, 21.882], [3.206, 4.877, 23.272], [7.307, 3.131, 23.699], [6.99, 8.378, 21.884], [5.87, 3.13, 22.172], [7.309, 10.128, 23.698], [8.851, 1.173, 19.655], [0.355, 6.717, 20.12], [5.871, 10.128, 22.173], [10.112, 9.176, 17.091], [5.685, 9.857, 20.027], [0.62, 3.13, 22.169], [8.77, 7.415, 18.533], [8.457, 4.88, 23.271], [1.734, 1.379, 21.881], [1.758, 1.514, 19.408], [0.622, 6.63, 22.172], [7.019, 1.587, 19.331], [7.044, 8.352, 19.219], [4.465, 8.385, 21.691], [4.497, 3.129, 23.64], [7.085, 6.732, 13.172], [7.974, 2.424, 15.138], [2.041, 8.362, 14.103], [2.827, 6.611, 16.743], [6.72, 4.838, 18.72], [4.612, 5.03, 18.042], [10.532, 2.583, 14.768], [3.376, 2.687, 19.714], [0.427, 10.379, 11.885], [8.457, 5.048, 15.631], [3.464, 6.583, 20.03], [4.603, 6.755, 16.986], [3.737, 8.346, 13.257], [4.207, 6.46, 13.228], [1.344, 5.953, 16.455], [9.087, 2.124, 11.115], [0.445, 10.454, 19.997], [3.126, 2.045, 15.031], [3.658, 4.744, 19.682], [5.802, 5.465, 13.162], [8.467, 4.491, 19.145], [1.546, 2.753, 15.83], [8.596, 9.264, 12.234], [1.718, 6.863, 9.945], [10.543, 7.606, 11.837]]}, "run_times": ["melt and quench of 2 cells with the learned potential PET-MAD, 64 runs (169 atoms): 2,091 to 5,476 s each on 4 vCPUs (AMD EPYC, Intel Xeon).", "r²SCAN relaxation, 128 runs (169 atoms): 141 to 1,250 s each on 16 vCPUs (AMD EPYC, Intel Xeon).", "HSE06 single point, 4 runs (169 atoms): 439 to 1,078 s each on 16 vCPUs (AMD EPYC, Intel Xeon)."]}